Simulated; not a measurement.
{"fragment": "NH2", "formula": "H2N", "face": "HfSi(210)", "about": "Part of a network of reactions for the thermal atomic layer deposition of HfSi on itself. The slab was cut from the crystal at rev-vdW-DF2's lattice (a = 6.878, b = 3.778, c = 5.234 Å), and is 6.0 Å thick, with its lowest 42% of atoms held and Si outermost. In rev-vdW-DF2 it had the lowest surface energy of 39 endings of 9 low-index faces that aren't polar, each in its smallest cell, at chemical potentials midway between those of the film's equilibria with its two neighbouring solids. In rev-vdW-DF2's tests of this slab with Cl, CO and an adatom, a finer k-mesh than the energies' moved an energy of adsorption by up to 0.004 eV (0.2%), a wider cell (where the site was the same) by 0.009 eV (0.5%), and more held layers by 0.07 eV (4.1%), where the percentages are of those energies' mean size.", "method": "Plane-wave PAW DFT. rev-vdW-DF2 made the structures and vibrations, from starts that learned potentials proposed, and r²SCAN+rVV10, optB88-vdW and RPBE are single points on those structures. optB88-vdW is close kin to rev-vdW-DF2, so their agreement shows little, and RPBE has no dispersion, so it binds large fragments too weakly. A star marks what is adsorbed. Each fragment is alone in its cell on a clean face, where a film that grows is crowded and rough. Energies are electronic, with no zero-point energy unless they say so. The slab is Hf24Si24, with its lowest 20 atoms held, in a cell of 1.07 nm² by 22.5 Å, with a dipole correction. Its k-mesh is 2×2 shifted for structures and 3×3 for energies, which are extrapolated from a Gaussian smearing of 0.2 eV. Each energy had a search for lower electronic states. rev-vdW-DF2's also tested for a magnet, and the other methods have spin only where it found one. Free molecules and solids were relaxed in rev-vdW-DF2 too, in cells and meshes of their own, and each method has one cutoff for them and the slab. Atoms count as bonded within 1.22 times the sum of their covalent radii plus 0.1 Å, and hollows of different stacking aren't told apart. Wavenumbers are with the slab held still, so by the reduced mass the stretch of a bond to one of its atoms is too low, by up to about half where that atom is much the lighter.", "search": "The learned potential PET-MAD relaxed 32 starts, which were made by docking it at random sites. It then tried 16 changes to the lowest. Another learned potential relaxed 96 more starts. DFT relaxed 5 of the proposed structures.", "known_errors": ["Against 9 binding energies of H, O and small molecules on Ru, Rh and Ir, derived from measurements, the mean absolute error was 0.33 eV (29% of the mean size) in rev-vdW-DF2, 0.49 (43%) in r²SCAN+rVV10, 0.33 (29%) in optB88-vdW and 0.29 (25%) in RPBE. In rev-vdW-DF2, all of them were too strong. RPBE's error is mostly that of NH₃ and two alkanes, which it binds too weakly or not at all. In rev-vdW-DF2, 7 differences between them of over 0.2 eV (0.61 on average) were 25% off, and 100% had the right sign. So rev-vdW-DF2 missed our pass mark (0.2 eV and 25%, with differences under 50% off and 85% right in sign). Trends between faces are barely tested. No measured case had a halogen, a precursor or a large ligand, or was on Mo or a compound.", "A random 75 early fragments were searched again, about three times as hard and from another seed. In rev-vdW-DF2 that found a state over 0.1 eV lower (3% of a mean formation energy) in 6 of them, by at most 0.8 eV. The larger ones among them had had about 50 to 65 starts on PET-MAD, where later ones have 112."], "formation_energy_eV": {"reaction": "NH3(g) → NH2* + 0.5 H2(g)", "rev-vdW-DF2": -0.85, "r²SCAN+rVV10": -0.86, "optB88-vdW": -0.89, "RPBE": -0.3, "range": "0.59 eV, 81% of their mean size (0.04 eV without RPBE)", "signs": "agree"}, "in_rev-vdW-DF2": {"bonded": "N to 2 Hf", "bonds_to_the_slab_Å": {"N1–Hf(s)": [2.24, 2.34]}, "own_bonds_Å": {"N1–H2": 1.03, "N1–H3": 1.02}, "bader_charge_e": -0.62, "bader_charges_e": {"N1": -1.31, "H2": 0.34, "H3": 0.35}, "work_function_eV": {"clean": 4.4, "with_it": 4.15}, "d_band_centre_of_the_bonded_atoms_when_clean_eV": 1.42, "largest_move_of_a_slab_atom_Å": 0.26, "wavenumbers_cm-1": "222 247 423 648 653 677 1497 3320 3409", "poses_and_their_eV_above_it_on_the_structures_mesh": [["N to 2 Hf", 0.0], ["N to 1 Hf", 0.1], ["N to 2 Hf", 0.1], ["N to 1 Hf and 1 Si", 0.12], ["N to 2 Hf", 0.14]], "structure_Å": "N1 0.00 0.00 1.11; H2 -0.29 -0.87 1.57; H3 0.44 0.59 1.82; Hf(s) 1.38 -0.37 -0.75; Hf(s) -1.46 0.93 -0.30"}, "run_times": ["a search for a fragment's poses with the learned potential PET-MAD (51 atoms): 89 s on 16 vCPUs (Intel Xeon).", "relaxations with a learned potential, and not DFT (51 atoms): 6 s on one shared H100.", "rev-vdW-DF2 relaxation of a slab, 6 runs (48 to 51 atoms): 36 to 90 s each on 16 vCPUs (AMD EPYC, Intel Xeon).", "rev-vdW-DF2 single point on a slab, with a search for lower electronic states, 4 runs (48 to 51 atoms): 25 to 248 s each on 16 vCPUs (AMD EPYC, Intel Xeon).", "r²SCAN+rVV10 single point on a slab, with a search for lower electronic states, 2 runs (48 to 51 atoms): 90 to 731 s each on 16 vCPUs (AMD EPYC, Intel Xeon).", "optB88-vdW single point on a slab, with a search for lower electronic states, 2 runs (48 to 51 atoms): 50 to 95 s each on 16 vCPUs (AMD EPYC, Intel Xeon).", "RPBE single point on a slab, with a search for lower electronic states, 2 runs (48 to 51 atoms): 24 to 53 s each on 16 vCPUs (AMD EPYC, Intel Xeon).", "rev-vdW-DF2 force constants of an adsorbate by finite differences in the DFT code (51 atoms): 225 s on 16 vCPUs (Intel Xeon)."]}